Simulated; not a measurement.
{"formula": "La8Sn3Te4S", "space_group": "R-3m", "property": "optical response and colour of a metal", "method": {"name": "r²SCAN+rVV10", "program": "dft", "known_error": "In our tests on 21 metals, its reflectance near 633 nm missed the measured one by 4 percentage points in the median, but by 19 to 28 in copper, TiN and AuAl₂, and in an earlier test by 38 in VN."}, "notes": ["The spectrum is that of independent particles, without local fields or spin–orbit coupling. The free electrons' damping isn't calculated, but taken as 0.1 eV. The transitions between bands are smeared by 0.1 eV, and their lifetimes, which would smooth peaks and dips, are left out.", "A reflectance is a flat surface's at normal incidence, and the colour is that of its mirror reflection in daylight. They and ε are means over polarisations. The film is free-standing and has that mean ε, and the sunlight is AM1.5G. The sphere is far smaller than the wavelength, and a value for a range is a mean over photon energy.", "r²SCAN+rVV10 misplaces the f levels of La, so the transitions from or to them are unreliable.", "The lowest plasmon is taken as the first energy at which ε₁ rises through zero with an ε₂ under 2, or under 5 if that zero is sharp. The strongest peak of energy loss can lie far higher. Over 8 eV ε₁ often grazes zero, so the plasmon can be many eV wide, and another zero could have counted. Its energy hasn't been tested against measurement."], "values": {"unscreened_plasma_energy_of_free_electrons_eV": 2.83, "polarisation_of_plasmon_and_onset": "none, as they are those of the mean ε", "lowest_plasmon_eV": 13.43, "interband_onset_eV": null, "reflectance_percent": {"450 nm": 32, "550 nm": 36, "633 nm": 35, "650 nm": 35}, "permittivity_at_633_nm": {"ε1": 5.7, "ε2": 9.2}, "interband_ε2": {"0.5 eV": 3.5, "0.75 eV": 4.4, "1 eV": 8.5, "1.25 eV": 9.6, "1.5 eV": 9.6, "2 eV": 9.0, "3 eV": 7.6, "5 eV": 8.1}, "colour_CIELAB": {"L*": 66, "a*": -2, "b*": 4, "C*": 5}, "sunlight_absorbed_by_an_opaque_piece_percent": 64, "daylight_through_a_10_nm_film_percent": 42, "width_of_hyperbolic_range_eV": 0.0, "absorption_of_a_small_sphere_in_water_um2_per_um3": {"400 to 700 nm": 16, "700 to 1350 nm": 6.9}, "mean_interband_ε2_from_800_to_2500_nm": 7.3}, "structure": {"cell": {"a": 9.103, "c": 22.468}, "sites": [["La", "6c", 0, 0, 0.2471], ["La", "18h", 0.1694, 0.8306, 0.0888], ["Sn", "9d", 0.5, 0, 0.5], ["Te", "3a", 0, 0, 0], ["Te", "9e", 0.5, 0, 0], ["S", "3b", 0, 0, 0.5]], "relaxed_in": "r²SCAN+rVV10", "starting_structure": "a guess, made by putting other elements into a known structure and scaling its cell"}, "ground_state": {"method": "r²SCAN+rVV10", "program": "dft", "energy_above_hull_meV_per_atom": 28, "magnetic_order": "none"}, "notes_on_the_results": {"notes": ["The mean ε₁ first rises through zero at 0.72 eV, but with an ε₂ of 6.2 that is too damped to count as a plasmon. The lowest zero that is sharp, or has little loss, is the plasmon at 13.43 eV. By axis, the lowest plasmons are: none under 8 eV (a zero at 0.72 eV is too damped) across c and 0.73 eV along c.", "Up to 8 eV, the mean ε₂ of the transitions between bands has local peaks of 9.9 at 1.8 eV and 9.9 at 4.6 eV. It is already over 1 at 0.3 eV, the lowest energy that is looked at, so no onset is given. A clear window, in which it stays under 1 just above the plasmon, is looked for only where the plasmon lies under 5 eV.", "Between 0.5 and 5 eV, a small sphere of it in water absorbs with its most prominent peak at 0.67 eV, where its cross-section for each volume is 12 μm² per μm³ and ε is −3.5 + 4.1i for the polarisation that absorbs most. By 5 eV that cross-section has risen further, to 53. The sphere's plasmon needs ε₁ near −3.5 and a small ε₂.", "From 5.16 eV to 5.46 eV, ε₁ is negative for one polarisation and positive for another, and that is the widest of several such stretches. But to count as hyperbolic it has to be larger in size than ε₂ in both, and no such range is 0.05 eV wide. Within that stretch it comes nearest at 5.32 eV, where ε is 0.94 + 7.1i across c and −0.49 + 7.1i along c."]}, "run_times": {"this_property": ["r²SCAN+rVV10 single point with independent-particle optics (16 atoms, 5×5×5 k-mesh, 341 bands, k·p interpolation between the k-points): 1.9 min on 16 vCPUs (Intel Xeon)."]}}